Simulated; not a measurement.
{"formula": "SrRuO3", "space_group": "R-3c", "property": "magnetic ordering temperature, exchange couplings and magnons", "method": {"name": "r²SCAN linear response, with a classical Monte Carlo", "program": "The DFT code and UppASD 6.0.2"}, "notes": ["These values belong to the calculated collinear order, which may well not be the real one, and another order would have others.", "The spins are turned slightly, with all the electrons free to relax, and the energy is mapped on E = −Σ J e·e over pairs of unit vectors, so a positive J favours parallel spins.", "The Curie–Weiss temperature is much rougher than an ordering temperature, and can have the wrong sign where couplings compete.", "A coupling's neighbours are the number of such pairs that an atom of its first site has, on average.", "The remaining notes are on the crystal's structure and ground state.", "Without a U, r²SCAN can turn an insulating oxide or halide with moments into a metal.", "r²SCAN can give a metal moments that are too large, or that the real one lacks, and can choose the wrong order."], "caution": "Some of these results are doubtful; see the notes after them.", "structure": {"cell": {"a": 5.598, "c": 13.414}, "sites": [["Sr", "6a", 0, 0, 0.25], ["Ru", "6b", 0, 0, 0], ["O", "18e", 0.447, 0, 0.25]], "relaxed_in": "r²SCAN", "starting_structure": "a calculated one from the Open Quantum Materials Database"}, "values": {"curie_temperature_K": 552, "mean_field_temperature_K": 764, "curie_weiss_temperature_K": 764, "model_keeps_the_order": true, "magnon_bandwidth_meV": 423, "spin_wave_stiffness_meV_Å2": 504, "exchange_stiffness_pJ_per_m": 6.6, "mean_spins_with_what_they_induce_μB": {"Ru": 2.0}, "chief_couplings": [{"pair": "Ru–Ru", "distance_Å": 3.93, "neighbours": 6, "J_meV": 32.9}, {"pair": "Ru–Ru", "distance_Å": 8.74, "neighbours": 12, "J_meV": 0.47}, {"pair": "Ru–Ru", "distance_Å": 8.84, "neighbours": 12, "J_meV": 0.7}]}, "measured": ["Measured on SrRuO3 (orthorhombic perovskite, GdFeO3 type, Pnma): Curie temperature 165 K (bulk).", "Measured on SrRuO3 (Pnma): Curie temperature 160 K (bulk material, approximate).", "Measured on SrRuO3 (perovskite, Pnma): Curie-Weiss temperature 161 K (magnetic susceptibility).", "Measured on SrRuO3 (Pnma): Curie-Weiss temperature 164 K (polycrystal, Curie-Weiss fit).", "Measured on SrRuO3 (Pnma): spin stiffness 94.2 meV Å² (at 10 K, by inelastic neutron scattering, on coaligned single crystals)."], "ground_state": {"method": "r²SCAN", "program": "dft", "energy_above_hull_meV_per_atom": 0, "magnetic_order": "ferromagnetic"}, "notes_on_the_results": {"notes": ["An oxide or a halide without a gap is often a false metal, whose couplings can be far from the real crystal's.", "In this calculation it is a metal. The moment on O (0.19 μB) counts as induced, and not as a spin. Induced moments are by Hirshfeld's partitioning.", "All of one atom's couplings add up to: Ru +198 meV. The model fades them out between 12 and 24 Å, and each sum is of the faded ones, though the chief couplings are given whole.", "In the model this order is stable against every small turn, so no spiral, canting or other order lies lower.", "The magnons are from linear spin-wave theory without anisotropy. The higher magnons would be broadened by the electrons' spin flips.", "The response is on a k-mesh of 729 points, with a smearing of 0.1 eV.", "A metal's distant couplings converge slowly. In our test on 142 metals of up to 16 atoms, by the force theorem, a k-mesh 1.5 times as fine, with the couplings faded out by 36 Å, changed the mean-field temperature by a median 1%. It changed those stiffnesses and magnon speeds that we would give as values by a median 3%, and one in ten by over 14%, and it reversed the order's stability against small turns in 9 of the metals.", "The remaining notes are on the crystal's structure and ground state.", "The Ru ions lie on a symmetry axis and, by a rough count from the net moment, may have their d level partly filled, and no run started from a Jahn–Teller distortion that alternates from ion to ion. So r²SCAN could have missed a gap that needs such a distortion, or an order of the orbitals or charges.", "The ground state leaves out spin–orbit coupling, which is strong on Ru, and can change or remove the moments, and with them the order and any gap."]}, "run_times": {"this_property": ["r²SCAN single point (10 atoms, 5×5×5 k-mesh, spin-polarised, light settings): 7 s on 4 vCPUs (AMD EPYC).", "r²SCAN single point with exchange couplings (10 atoms, 9×9×9 k-mesh, spin-polarised): 6.8 min on 4 vCPUs (Intel Xeon).", "UppASD, classical Heisenberg Monte Carlo temperature scan with the model's ground state and spin waves (2 spins and 960 couplings per cell, supercells of some thousands of spins): 5.2 min on 2 vCPUs (AMD EPYC).", "Together these used 38 vCPU-minutes."]}}